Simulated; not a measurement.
{"formula": "SrZr(PO4)2", "space_group": "P-1", "property": "Seebeck coefficient against doping and temperature", "of": {"carriers": "holes"}, "method": {"name": "Boltzmann equation at a constant relaxation time, on HSE06's bands with spin–orbit coupling, as our own script fitted them to its levels and r²SCAN's", "program": "The DFT code and BoltzTraP2 26.3.1"}, "notes": ["BoltzTraP2 interpolated the bands from 82 k-points that symmetry leaves distinct, and misses further points near the edges by about 3 meV.", "Each mass is that of one parabolic band with as many holes and the same conductivity or Seebeck coefficient.", "The values without an axis are for grains of all orientations side by side. In so low a symmetry the axes are the conductivity's principal ones, which are found anew at each doping and temperature.", "While one sign of carrier conducts, the coefficient depends on how the relaxation time changes with energy, and not on its length. The second set of values has scattering in proportion to the density of states, which in doped crystals missed measurements by more, nearly always falling short, and sometimes had the wrong sign.", "Doping only moves the Fermi level in the static crystal's bands, which is crude at 10²¹ per cm³. Phonon drag and polarons are left out, and whether the crystal can be so doped or so heated isn't calculated.", "The remaining notes are on the crystal's structure and ground state.", "The gap in r²SCAN is typically 20 to 30% too narrow, by our tests."], "caution": "Some of these results are doubtful; see the notes after them.", "values": {"net_doping_per_cm3": [1e+18, 1e+19, 1e+20, 1e+21], "seebeck_coefficient_microvolt_per_K": {"300 K": [681, 483, 288, 122], "600 K": [786, 588, 391, 204], "900 K": [834, 636, 438, 243]}, "seebeck_coefficient_with_scattering_by_density_of_states_microvolt_per_K": {"300 K": [612, 414, 220, 52], "600 K": [715, 517, 320, 136], "900 K": [775, 577, 379, 188]}, "seebeck_coefficient_by_axis_microvolt_per_K": {"best conducting": {"300 K": [674, 476, 282, 132], "600 K": [797, 599, 402, 214], "900 K": [842, 644, 446, 250]}, "second": {"300 K": [688, 489, 293, 104], "600 K": [762, 563, 366, 177], "900 K": [812, 614, 416, 222]}, "third": {"300 K": [691, 493, 298, 148], "600 K": [816, 618, 421, 234], "900 K": [859, 660, 462, 266]}}, "conductivity_over_relaxation_time_1e18_per_ohm_m_s": {"300 K": [0.0057, 0.057, 0.55, 4.2], "600 K": [0.0036, 0.036, 0.35, 3.1], "900 K": [0.0027, 0.027, 0.26, 2.5]}, "conductivity_over_relaxation_time_by_axis_1e18_per_ohm_m_s": {"best conducting": {"300 K": [0.0086, 0.086, 0.83, 6.4], "600 K": [0.0056, 0.056, 0.55, 5.1], "900 K": [0.0043, 0.043, 0.43, 4.1]}, "second": {"300 K": [0.0068, 0.068, 0.66, 4.9], "600 K": [0.004, 0.04, 0.39, 3.2], "900 K": [0.0026, 0.026, 0.26, 2.3]}, "third": {"300 K": [0.0016, 0.016, 0.16, 1.2], "600 K": [0.0012, 0.012, 0.12, 1.1], "900 K": [0.001, 0.01, 0.1, 1.0]}}, "fermi_level_below_the_valence_band_top_eV": {"300 K": [-0.15, -0.09, -0.02, 0.06], "600 K": [-0.36, -0.24, -0.12, 0.01], "900 K": [-0.6, -0.42, -0.24, -0.05]}, "conductivity_mass_in_electron_masses": {"300 K": [5.0, 5.0, 5.1, 6.8], "600 K": [7.9, 7.9, 8.0, 8.9], "900 K": [11, 11, 11, 11]}, "seebeck_mass_in_electron_masses": {"300 K": [4.3, 4.3, 4.3, 4.6], "600 K": [4.8, 4.8, 4.8, 5.0], "900 K": [4.7, 4.7, 4.7, 4.6]}, "highest_power_factor_over_relaxation_time_1e10_W_per_m_K2_s": {"300 K": 6.5, "600 K": 13, "900 K": 15}, "doping_at_that_power_factor_per_cm3": {"300 K": 5e+20, "600 K": 1e+21, "900 K": 1e+21}, "seebeck_coefficient_at_that_power_factor_microvolt_per_K": {"300 K": 162, "600 K": 204, "900 K": 243}, "gap_of_these_bands_eV": 6.1}, "structure": {"cell": {"a": 5.143, "b": 7.753, "c": 7.911, "alpha": 92.6, "beta": 95.97, "gamma": 90.35}, "sites": [["Sr", "2i", 0.1988, 0.0241, 0.2705], ["Zr", "2i", 0.1614, 0.5268, 0.2224], ["P", "2i", 0.2847, 0.2492, 0.872], ["P", "2i", 0.2995, 0.7098, 0.6251], ["O", "2i", 0.0617, 0.6858, 0.7281], ["O", "2i", 0.0878, 0.2574, 0.7091], ["O", "2i", 0.192, 0.4175, 0.9663], ["O", "2i", 0.2387, 0.0872, 0.961], ["O", "2i", 0.2697, 0.5803, 0.4732], ["O", "2i", 0.3105, 0.8971, 0.5778], ["O", "2i", 0.4301, 0.7266, 0.1679], ["O", "2i", 0.4518, 0.3335, 0.2594]], "relaxed_in": "r²SCAN", "starting_structure": "a calculated one from the Materials Project"}, "ground_state": {"method": "r²SCAN", "program": "dft", "energy_above_hull_meV_per_atom": 5, "magnetic_order": "none"}, "notes_on_the_results": {"notes": ["The bands are r²SCAN's, corrected by a fit to HSE06's own levels at 40 k-points. Near the edges the fit misses a point that is left out of it by about 2 meV, on average.", "The bands have a gap of 6.10 eV, against a gap of 4.86 eV in r²SCAN with spin–orbit coupling.", "Within 0.3 eV of their top, the valence bands have maxima at the zone-boundary point k = (0, 0.5, 0) (one valley), at Γ (one valley, 0.11 eV lower), at Γ (one valley, shared by 2 bands, 0.19 eV lower) and at the zone-boundary point k = (0, 0.5, −0.5) (one valley, 0.26 eV lower). Here k is in the reciprocal axes of the conventional cell. Valleys with a barrier of under 15 meV between them count as one.", "The highest power factor is sought among the dopings of 10¹⁷ to 10²¹ per cm³ that give the coefficient the carriers' own sign, and leave the Fermi level within 0.5 eV of the gap. At 600 and 900 K it is still rising at one of those limits."], "on_the_method": {"known_error": "In our only tests with gaps over 1 eV in r²SCAN, on three oxides and TiCoSb, whose gaps reach 2.2 eV, it fell short of all 14 measured coefficients, typically by a third."}}, "run_times": {"this_property": ["r²SCAN+SOC single point with band energies, 4 runs (24 atoms, 36 k-points): from 20 s (bands at 10 k-points) to 58 s (bands at 68 k-points) on 16 vCPUs (AMD EPYC), summing to 2.7 min.", "Gaussian-process model of a hybrid's correction to the bands, 3 runs: 1 to 3 s each on 4 vCPUs (AMD EPYC), summing to 6 s.", "HSE06+SOC single point with band energies, 3 runs (24 atoms, 18 k-points, light settings): from 2.3 min to 2.4 min (both of those: bands at 9 k-points) on 32 vCPUs (AMD EPYC), summing to 7.1 min.", "BoltzTraP2, band interpolation and Boltzmann transport (24 atoms, 16 bands, 82 irreducible k-points): 7 s on 4 vCPUs (AMD EPYC).", "BoltzTraP2, band interpolation and search for valleys (24 atoms, 16 bands, 82 irreducible k-points): 3 s on 4 vCPUs (AMD EPYC).", "Together these used 4.5 vCPU-hours."]}}